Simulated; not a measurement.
{"formula": "YMn2S4", "space_group": "P-1", "property": "Bader charges", "method": {"name": "r²SCAN, with Bader's analysis of the density", "program": "our DFT code", "known_error": "In our tests on over 100 crystals, our DFT code's and VASP's mean charges of an element differed by 0.01 e in the median, and by about 0.3 e at most, in perchlorates, where our DFT code's match a calculation with all the electrons."}, "notes": ["Sites are numbered by element in the order of the structure's list, and are given only where an element's atoms differ by 0.05 e or more.", "A Bader charge is not an oxidation state: in a salt it's usually smaller, and in an alloy it also counts how the atoms share the space.", "Our own script averages the atoms' charges, and gives any maximum of the density on a bond between two like atoms of a non-metal or metalloid to those atoms.", "The remaining notes are on the crystal's structure and ground state.", "r²SCAN can choose the wrong magnetic order, or give one to a crystal that really has none."], "caution": "The crystal's structure or ground state is in some doubt; see the notes after the results.", "structure": {"cell": {"a": 7.371, "b": 7.604, "c": 12.951, "alpha": 87.54, "beta": 73.65, "gamma": 61.4}, "sites": [["Y", "1a", 0, 0, 0], ["Y", "1g", 0, 0.5, 0.5], ["Y", "2i", 0.4996, 0.249, 0.2499], ["Mn", "2i", 0.0005, 0.2506, 0.2493], ["Mn", "2i", 0.0001, 0.7491, 0.2513], ["Mn", "2i", 0.3711, 0.8142, 0.436], ["Mn", "2i", 0.3727, 0.3135, 0.9354], ["S", "2i", 0.216, 0.1421, 0.3727], ["S", "2i", 0.2183, 0.6424, 0.8724], ["S", "2i", 0.2223, 0.8743, 0.6316], ["S", "2i", 0.2231, 0.3722, 0.1308], ["S", "2i", 0.2374, 0.3657, 0.6386], ["S", "2i", 0.2367, 0.8671, 0.1392], ["S", "2i", 0.2435, 0.1279, 0.8585], ["S", "2i", 0.245, 0.626, 0.3578]], "relaxed_in": "r²SCAN", "starting_structure": "a calculated one from the Materials Project"}, "values": {"mean_charges_e": {"Y": 2.03, "Mn": 1.31, "S": -1.16}, "charges_of_unlike_sites_e": {"Mn1": 1.36, "Mn2": 1.35, "Mn3": 1.27, "Mn4": 1.27, "S1": -1.19, "S2": -1.19, "S3": -1.13, "S4": -1.14, "S5": -1.14, "S6": -1.13, "S7": -1.19, "S8": -1.19}, "mean_basin_volumes_Å3": {"Y": 14.0, "Mn": 12.7, "S": 28.2}}, "ground_state": {"method": "r²SCAN", "program": "our DFT code", "energy_above_hull_meV_per_atom": 76, "magnetic_order": "antiferromagnetic"}, "notes_on_the_results": {"notes": ["The remaining notes are on the crystal's structure and ground state.", "The crystal's structure is within 0.1 Å of space group C2/c.", "The crystal's relaxation began in space group Imma with 14 atoms in the primitive cell, and didn't keep that symmetry.", "Another structure of this formula, one from the Materials Project in space group Imma, lies 9 meV per atom below the crystal.", "Against the structure on which the magnetic orders were first compared, the lowest one's relaxation strains the crystal by up to 3.8% and shifts atoms by up to 0.13 Å.", "Without a U, the gap in r²SCAN of a compound with moments on an open d shell can be several times too narrow."]}, "run_times": {"this_property": ["Our DFT code, r²SCAN single point with Bader charges (56 atoms, 40 k-points, spin-polarised): 4.0 min on 16 vCPUs (AMD EPYC)."]}}